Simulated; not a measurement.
{"formula": "ZnS", "space_group": "P6_3mc", "property": "point defect", "of": {"defect": "S on Zn's site", "site": ["Zn", "2b", "1/3", "2/3", 0.2499]}, "method": {"name": "r²SCAN supercell at one k-point, searched from several starting structures in PBEsol, corrected for its size, and set against HSE06's band edges, with the energies of the states that are stable or nearly so from a larger supercell of 112 atoms", "program": "VASP 6.6.1, with our DFT code for the band edges and the permittivity, and pydefect 0.10.1 for the correction", "known_error": "This sort of defect wasn't checked systematically, but donors' levels deeper than 0.1 eV were 0.4 eV from measured ones on average, and anion vacancies' 0.6 eV; formation energies were 0.5 eV off for Schottky and Frenkel pairs, nearly all in halides, and a like calculation of neutral oxygen vacancies was 0.8 eV off; those tests had no larger supercell."}, "notes": ["The remaining notes are on the crystal's structure and ground state.", "The gap in r²SCAN is typically 20 to 30% too narrow, by our tests."], "caution": "Some of these results are doubtful; see the notes after them.", "values": {"host_band_gap_eV": 3.4, "stable_charges": [2, 1, 0, -1, -2], "transition_levels": [{"charges": "+2/+1", "above_valence_band_eV": 0.17, "below_conduction_band_eV": 3.24}, {"charges": "+1/0", "above_valence_band_eV": 0.67, "below_conduction_band_eV": 2.74}, {"charges": "0/-1", "above_valence_band_eV": 1.96, "below_conduction_band_eV": 1.45}, {"charges": "-1/-2", "above_valence_band_eV": 2.34, "below_conduction_band_eV": 1.06}], "formation_energy_with_fermi_level_at_valence_band_top_eV": {"+2": 1.56, "+1": 1.72, "0": 2.39, "-1": 4.35, "-2": 6.69}, "formation_energy_with_fermi_level_in_mid_gap_eV": 2.39, "growth_for_these_energies": {"favours_the_defect": "most", "chemical_potentials_from_elements_at_0_K_eV": {"S": 0.0, "Zn": -1.96}, "in_equilibrium_with": ["elemental S"]}, "opposite_growth": {"chemical_potentials_from_elements_at_0_K_eV": {"S": -1.96, "Zn": 0.0}, "in_equilibrium_with": ["elemental Zn"], "adds_to_formation_energy_eV": 3.92}, "unpaired_electrons": {"+2": 0, "+1": 1, "0": 0, "-1": 1, "-2": 0}, "capture_of_a_carrier": {"charge_before": -1, "captures": "hole", "zero_phonon_line_eV": 1.96, "relaxation_energy_eV": 0.94, "mean_phonon_energy_meV": 19, "huang_rhys_factor": 48.6, "classical_barrier_to_nonradiative_capture_eV": 0.27, "emission_peak_if_radiative_eV": 1.01, "emission_width_at_300_K_eV": 0.53}}, "structure": {"cell": {"a": 3.809, "c": 12.466}, "sites": [["Zn", "2a", 0, 0, 0], ["Zn", "2b", "1/3", "2/3", 0.2499], ["S", "2a", 0, 0, 0.1871], ["S", "2b", "1/3", "2/3", 0.4375]], "relaxed_in": "r²SCAN", "starting_structure": "a measured one from the Crystallography Open Database"}, "ground_state": {"method": "r²SCAN", "program": "our DFT code", "energy_above_hull_meV_per_atom": 0, "magnetic_order": "none"}, "notes_on_the_results": {"notes": ["Charges from +4 to −2 were calculated, in a supercell of 56 atoms whose images lie 10.1 Å apart. There, at one mean-value k-point, away from Γ, VASP relaxed 56 defect structures with PBEsol, and then, with r²SCAN, the best at each charge that the defect held. A relaxation stops, often at its first step in the second functional, once it is predicted to gain under 4 meV more in the first or 8 meV in the second, and that gain is counted. One that runs out of steps may have up to 50 meV left. The size correction (after Kumagai and Oba) uses a static permittivity of 8.4 to 8.6 by axis. Each of two sites of Zn had its own search through the charges. The numbers here are for the site Zn2, on which the defect costs least in r²SCAN, to within 0.05 eV, at a charge of 0.", "Aligned by the mean electrostatic potential, HSE06's valence-band top lies 0.46 eV below r²SCAN's, and its conduction-band bottom 0.20 eV above r²SCAN's, whose gap is 2.74 eV with the supercell's settings. Unless it is said below, a deep level stays put while those edges move, so its depth changes by that edge's shift.", "With r²SCAN, VASP also relaxed the states that are stable or nearly so in a larger supercell, of 112 atoms whose images lie 13.2 Å apart, and corrected them likewise. That changed their energies by −0.01 eV at +2, +0.02 eV at +1, −0.01 eV at 0, −0.04 eV at −1 and −0.04 eV at −2. The results include those changes, while the structures, the relaxation that follows a capture and any other state's energy are the first cell's. Counting from the valence-band top, the first cell alone gave (+2/+1) at 0.14 eV; (+1/0) at 0.69 eV; (0/−1) at 1.99 eV; (−1/−2) at 2.34 eV.", "At a charge of +2, it has 4 S at 2.23 to 2.64 Å, where Zn had 4 S at 2.34 Å. At a charge of +1, with one unpaired electron and 72% of the atoms' spin on two S, it has 3 S at 2.26 to 2.42 Å, where Zn had 4 S at 2.34 Å (of which 1 S is now 2.92 Å away), and lies 0.5 Å off the site. At a charge of 0, it has 3 S at 2.31 to 2.35 Å, where Zn had 4 S at 2.34 Å (of which 1 S is now 3.21 Å away), and lies 0.8 Å off the site. At a charge of −1, with one unpaired electron and 56% of the atoms' spin on one S, it has 2 S at 2.12 to 2.54 Å, where Zn had 4 S at 2.34 Å (of which 2 S are now 2.90 to 3.25 Å away), and lies 1.1 Å off the site. At a charge of −2, it has 1 S at 2.13 Å and 2 Zn at 2.50 to 2.52 Å, where Zn had 4 S at 2.34 Å (of which 3 S are now 2.73 to 3.35 Å away), and lies 1.4 Å off the site, and one S atom has moved 0.7 Å away from the defect's site.", "At a charge of −1 the defect can capture a hole from the valence-band top, which frees 1.96 eV. The atoms then move, by 5.5 amu^½ Å in mass-weighted distance, and give 0.94 eV to phonons, so the emission peaks at 1.01 eV. Of that relaxation, 0.11 eV is the correction for the cell's size, mostly for the ions' polarisation beyond it. The motion and its forces are only those within the cell. By the forces that set off that motion, the phonons' mean energy is 19 meV, and so the Huang–Rhys factor is 49. That makes the band 0.32 eV wide at half its height in the cold, and 0.53 eV at 300 K. The two states' parabolas cross 0.27 eV up, which is the classical barrier to capture without light. Any error in HSE06's gap passes into these energies. Stiff modes rule the phonons' mean energy, so the Huang–Rhys factor is a lower bound. In our tests in GaN, this method's emission peaks were 0.15 to 0.9 eV too low.", "That near the valence-band top, and at so high a charge, (+2/+1) may not lie in the gap at all, given the error of the correction for the cell's size.", "The levels on the other site are only for information, and are from r²SCAN's energies in the first supercell, counted from HSE06's valence-band top. On Zn1 it costs 0.06 eV more in mid-gap, and has (+2/+1) at 0.22 eV; (+1/0) at 0.81 eV; (0/−1) at 1.96 eV; (−1/−2) at 2.16 eV.", "With the Fermi level less than 0.06 eV below the conduction-band bottom its energy is below zero, so it would form until it had pushed the Fermi level back.", "The level (+2/+1) lies inside r²SCAN's own valence band, and would leave the gap if it moved with that edge to HSE06's. Only the nearest neighbours are listed, so longer bonds may be left out. An element's sites are numbered in the order in which the structure lists them. HSE06 often makes so wide a gap too narrow, by a few tenths of an eV or, in the widest, by over 2 eV, so levels may lie further from one edge or both than is given, and one just inside the true gap may be missed. The edges' error also passes into the formation energies of charged states, and of those with a shallow or localised carrier.", "Another form of this crystal is 1 meV per atom lower, so this one may be unstable to a distortion that this supercell can't hold."]}, "run_times": {"this_property": ["Our DFT code, r²SCAN single point (8 atoms, 72 k-points): 7 s on 4 vCPUs (AMD EPYC).", "Our DFT code, HSE06 single point (8 atoms, 72 k-points): 16 s on 16 vCPUs (AMD EPYC).", "Our DFT code, r²SCAN single point with band energies (8 atoms, 192 k-points, bands at 4 k-points): 6 s on 4 vCPUs (AMD EPYC).", "Our DFT code, r²SCAN DFPT Γ-point phonons, permittivity and Born charges with their ground state (8 atoms, 147 k-points, further k-points of its own for the field's response): 23 s on 16 vCPUs (AMD EPYC).", "pydefect, finite-size charge corrections, 55 runs: 2 to 3 s each on 4 vCPUs, summing to 2.1 min.", "Its runs, timed or not, include those on the perfect crystal, and any on an element, but not those behind its hull of competing phases."]}}